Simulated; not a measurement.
{"formula": "CsTlNpF6", "space_group": "P312", "property": "Mössbauer parameters", "of": {"nucleus": "237Np"}, "method": {"name": "r²SCAN", "program": "dft", "known_error": "In our tests its isomer shifts missed 6 measured ones by 6 mm/s on average, of a range of 92."}, "notes": ["The parameters are for atoms at rest. They are calculated with harder PAW data than usual. Velocities are for the γ ray of 59.54 keV. They are calculated without the U, on the structure and in the magnetic order that r²SCAN+U gave. The coupling is eQVzz, for the ground level's tabulated quadrupole moment Q of +3886 mb (Stone, IAEA, INDC(NDS)-0833, 2021).", "The isomer shift is against NpAl₂, from the density at the nucleus by a straight line that is fitted to the measured shifts of 6 sites. So few sites, of which only one is in a metal, make the known error itself unsure. The one of Np(VI) was missed by 16 mm/s when it was left out of the fit. We haven't compared this nucleus's calculated couplings with measured ones.", "Spin–orbit coupling is left out, which can move the gradients at and beside Tl and Np. In our tests it moved some heavy elements' by next to nothing, and Bi's in Bi₂Se₃ by over half.", "The gradients are those of the magnetic state, whose order, uneven filling of the orbitals or slight distortion can give a site a gradient or an asymmetry that the structure's symmetry forbids.", "The remaining notes are on the crystal's structure and ground state.", "The ground state's moments on neptunium are the spins alone, without the orbital moments that spin–orbit coupling brings. The real moments on neptunium, and their order, may be quite different, or they may vanish.", "With spin–orbit coupling a gap in r²SCAN+U is usually too narrow, so it needn't be nearer the real one than the gap without.", "r²SCAN+U can choose the wrong magnetic order, or give one to a crystal that really has none."], "caution": "The crystal's structure or ground state is in some doubt; see the notes after the results.", "structure": {"cell": {"a": 6.844, "c": 5.591}, "sites": [["Cs", "1a", 0, 0, 0], ["Tl", "1d", "1/3", "2/3", 0.5], ["Np", "1f", "2/3", "1/3", 0.5], ["F", "6l", 0.403, 0.0634, 0.7118]], "relaxed_in": "r²SCAN+U (U = 1 eV on Np)", "starting_structure": "a calculated one from the Alexandria database"}, "values": {"sites": {"Np": {"isomer_shift_mm_per_s": -7, "quadrupole_coupling_mm_per_s": null}}}, "ground_state": {"method": "r²SCAN+U", "program": "dft", "energy_above_hull_meV_per_atom": 52, "magnetic_order": "ferromagnetic", "kind_of_order_is_decided_in_this_method": false}, "notes_on_the_results": {"notes": ["At Np the calculation gives a quadrupole coupling eQVzz of +41.85 mm/s, from Vzz = +21.4 along c and η = 0, with Vzz in 10²¹ V/m².", "No quadrupole coupling is given as a value, since the f shell may be partly filled, and this calculation can't be relied on for which of its orbitals are filled.", "No hyperfine field is given, since at Np it usually comes mostly from the 5f electrons' orbital moment, which needs spin–orbit coupling.", "The remaining notes are on the crystal's structure and ground state.", "The magnetic order is undecided, since the lowest states are too close to rank with confidence.", "The electrons with a U may settle in several states, and this is the lowest that a search found in this cell."]}, "run_times": {"this_property": ["r²SCAN single point, 2 runs (9 atoms, spin-polarised): 60 s (4×4×4 k-mesh) and 2.4 min (252 k-points) on 4 vCPUs (Intel Xeon).", "r²SCAN single point with electric field gradients (9 atoms, 252 k-points, spin-polarised, 800 eV cutoff): 6.5 min on 4 vCPUs (Intel Xeon).", "Together these used 40 vCPU-minutes."]}}